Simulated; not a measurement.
{"formula": "Ag2CuCoO4", "space_group": "P2/m", "property": "effective masses", "method": {"name": "r²SCAN+U without spin–orbit coupling or phonons, as the bare bands' conductivity masses, averaged over each edge's carriers at 300 K", "program": "The DFT code and BoltzTraP2 26.3.1", "known_error": "We have no test on magnets, whose masses depend strongly on the functional and the U."}, "notes": ["A carrier's mass is the harmonic mean over directions.", "The distance to the next band is the least at one k-point, among the states within 0.1 eV of the edge.", "The moments are held in their order, which a real crystal may have lost at 300 K. Another order, even of nearly the same energy, can halve or double a heavy mass.", "Values are capped at 50 mₑ. A heavier mass is only rough, and the interpolation's noise can make it far too light.", "These masses can depend strongly on the U, and with the same U two codes differed by a quarter in one of our tests. Real carriers in such a crystal may hop as small polarons, which are left out.", "The remaining notes are on the crystal's structure and ground state.", "r²SCAN binds monovalent Cu in oxides too weakly against divalent Cu and the metal, by about 0.1 eV for each Cu atom in our test against measurement. So it makes Cu₂O unstable against CuO and Cu, though the real one is stable.", "r²SCAN+U can choose the wrong magnetic order, or give one to a crystal that really has none."], "caution": "Some of these results are doubtful; see the notes after them.", "structure": {"cell": {"a": 5.057, "b": 2.907, "c": 6.364, "beta": 105.42}, "sites": [["Ag", "1a", 0, 0, 0], ["Ag", "1e", 0.5, 0.5, 0], ["Cu", "1f", 0, 0.5, 0.5], ["Co", "1g", 0.5, 0, 0.5], ["O", "2m", 0.124, 0, 0.3389], ["O", "2n", 0.3968, 0.5, 0.6593]], "relaxed_in": "r²SCAN+U (U = 2.3 eV on Co)", "starting_structure": "a calculated one, made by putting other elements into a structure from the Materials Project or the Crystallography Open Database and relaxing it with the learned potential PET-OMat"}, "values": {"electron_mass_mₑ": 0.69, "electron_masses_by_direction_mₑ": {"at 4° from the normal to the bc plane": 0.36, "along b": 1.0, "at 4° from c": 1.6}, "electron_density_of_states_mass_mₑ": 0.8, "effective_density_of_conduction_states_at_300_K_per_cm3": 1.8e+19, "distance_to_the_next_conduction_band_of_its_spin_eV": 0.97, "hole_mass_mₑ": 1.2, "hole_masses_by_direction_mₑ": {"along b": 0.6, "along c": 1.1, "normal to the bc plane": "over 50"}, "hole_density_of_states_mass_mₑ": 2.1, "effective_density_of_valence_states_at_300_K_per_cm3": 7.7e+19, "distance_to_the_next_valence_band_of_its_spin_eV": 0.16}, "ground_state": {"method": "r²SCAN+U", "program": "dft", "energy_above_hull_meV_per_atom": 1, "magnetic_order": "antiferromagnetic"}, "notes_on_the_results": {"notes": ["Holes: 0.60 mₑ along b, 1.12 along c and 100 normal to the bc plane, with a harmonic mean of 1.17. Their density-of-states mass, with all bands and valleys, is 2.11 mₑ. At the edge's own wavevector, the next band of its spin lies 0.18 eV lower. Among the states within 0.1 eV of the edge, that vertical distance falls to about 0.16 eV.", "The gap of these bands, 0.33 eV, is well under HSE06's, 1.37, but HSE06 can overstate the gaps of such compounds, so either may be the nearer.", "The magnetic cell is twice as large as the crystal's primitive cell. That folds the bands, so the next band can be the same one, brought from another wavevector.", "The remaining notes are on the crystal's structure and ground state.", "The crystal has moments on Cu, which has no U, and in our tests on such compounds the gap in r²SCAN+U was typically a third of HSE06's."]}, "run_times": {"this_property": ["r²SCAN+U single point with band energies, 5 runs (16 atoms, 210 k-points, spin-polarised): from 22 s (bands at 95 k-points) to 46 s (bands at 320 k-points) on 16 vCPUs (AMD EPYC), summing to 3.1 min.", "BoltzTraP2, band interpolation and Boltzmann transport (16 atoms, 10 bands, 597 irreducible k-points): 12 s on 4 vCPUs (AMD EPYC).", "Together these used 51 vCPU-minutes."]}}